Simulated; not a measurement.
{"subject": "In₂O₃ with Tl on 1.56% of the In sites (4.8×10²⁰ cm⁻³)", "series": ["Dopants on 1.56% of the In sites of In₂O₃ (4.8×10²⁰ cm⁻³)", "Tl on In in In₂O₃"], "host": {"name": "In₂O₃", "space_group": "Ia-3", "conventional_vectors_ang": {"a": [0.0, 0.0, -10.157], "b": [0.0, 10.157, 0.0], "c": [10.157, 0.0, 0.0]}, "about": "Its lattice was relaxed beforehand in our DFT code, with r²SCAN.", "conduction_edge_at": "Γ", "valence_edge_at": "0.19 of the way from Γ to H"}, "cell": {"about": "One neutral dopant in a periodic cell with the undoped lattice, so the dopants form an ordered array, all of them substitutional, with no pairs, clusters or compensating defects. It doesn't show whether so much can be dissolved, or how much of it would be active in a real sample. In particular, one neutral dopant can't form a negative DX centre by taking another's electron.", "formula": "In63O96Tl", "nearest_dopants_apart_ang": 14.4, "vectors_ang": [[0.0, 10.157, 10.157], [10.157, 0.0, 10.157], [10.157, 10.157, 0.0]]}, "structure": {"method": "r²SCAN in VASP 6.6.1 (our patched build), on a k-mesh of 3×3×3, through Γ, with our own optimiser. PBEsol first relaxed 12 starts with no symmetry in a cell of 80 atoms: the dopant on each of the 2 distinct sites, and on the best one or two, with its neighbours moved out or in, with a bond broken in either of two ways, and shaken. r²SCAN then relaxed the lowest few there, each with the symmetry that it nearly had, and the best once more with no symmetry and a bond stretched. The lowest, and up to three others that might be lower at this concentration, were then relaxed in this cell. A form with less symmetry is taken only if it's lower by about 0.03 eV. In r²SCAN, a dopant whose valence differs from the replaced atom's began with a moment, and unless one is given lost it, or was lower without it. A hybrid's own relaxation, which wasn't run, might trap a carrier that this leaves free.", "site": "In 24d, beside 6 O", "point_group": "2", "keeps_the_site's_symmetry": true, "dopant's_move_ang": 0.01, "bonds_ang": ["O 2.193", "O 2.193", "O 2.294", "O 2.294", "O 2.298", "O 2.298"], "the_replaced_atom's_bonds_ang": ["O 2.135", "O 2.135", "O 2.205", "O 2.205", "O 2.228", "O 2.228"], "atoms_near_the_dopant_ang": ["Tl 0.000 0.000 0.000", "O -1.571 -1.004 -1.156", "O -1.571 1.004 1.155", "O 0.845 1.378 -1.627", "O 0.845 -1.378 1.627", "O 1.261 -1.475 -1.232", "O 1.261 1.475 1.232", "In 2.223 0.009 2.548", "In 2.223 -0.009 -2.548", "In -0.338 -2.211 -2.557", "In 2.221 -2.547 0.351", "In 2.221 2.546 -0.352", "In -0.338 2.211 2.557", "O 3.560 0.963 -1.115", "O 3.560 -0.964 1.115", "In -2.888 -0.004 -2.555", "In -2.889 0.004 2.555", "In -2.886 -2.553 -0.342", "In -2.886 2.553 0.342", "In -0.328 2.892 -2.548", "In -0.328 -2.892 2.548", "O -1.448 1.341 -3.503", "O -1.448 -1.341 3.503", "O 0.868 -0.975 -3.969", "O 0.868 0.975 3.968"], "other_forms": [{"energy_over_it_eV": 0.06, "site": "In 8b, beside 6 O", "point_group": "-3", "keeps_the_site's_symmetry": true, "dopant's_move_ang": 0.0, "bonds_ang": ["O 2.261", "O 2.261", "O 2.261", "O 2.261", "O 2.261", "O 2.261"]}], "notes": ["Another site or form lies close, and the other methods might prefer it."]}, "lattice_strain": {"method": "r²SCAN in VASP 6.6.1 (our patched build): the doped cell's stress, less the undoped cell's and corrected for the plane waves' cutoff and the forces left on its atoms, over the host's stiffness. This is the strain that would free the cell, to first order, averaged over the dopant's orientations. It includes the free carriers' own effect. The bands below are at the undoped lattice, and the gap's further change is the undoped host's under this strain, in r²SCAN.", "known_error": "Against measured lattices, for 17 dopants in Si, Ge, diamond, GaAs, GaSb and two oxides, the median error in the strain over the dopants' density was 0.25 Å³, or 9%, with every sign right, which passed our check. In those oxides, Nb's in SrTiO₃ was 1% too large, and Sn's in In₂O₃ 37% too small. It has no layered host.", "mean_linear_strain_percent": 0.069, "linear_strain_over_the_dopants'_density_ang3": 1.45, "gap's_further_change_eV": -0.012}, "bands": {"method": "Each method is a self-consistent run in VASP 6.6.1 (our patched build) on the structure above, with a Gaussian smearing of 0.08 eV and no spin–orbit coupling. Our own script unfolds its orbitals by projecting them on the host's Bloch states. A doped cell's band edge is where most of the weight of the host's edge state has gone, so the dopant's own states may lie in the gap beyond it. Where the dopant splits degenerate states, an edge or valley is the mean of those that fold onto one k-point of the cell. Changes are from the same cell with no dopant, and an edge's own shift is against the mean potential at the cores of the host's atoms beyond the dopant's neighbours. A share on an atom is that of the weight within all the atoms' spheres. Carriers count as free where over half of their orbital (or 35%, if that gives a whole number of them) lies on the host's few states nearest the edge, or nearly all on its nearest dozen, and the edge itself holds some. Two filled orbitals that share one such state evenly count as one. The plane waves reach 430 eV, with the PAW files In_d_GW, O_GW and Tl_d_GW. The array folds host states near the conduction edge onto each other, and the dopant's self-consistent potential mixes them. The scattering potential is the root-mean-square matrix element between those that first become nearly level, about 0.99 eV from the edge and 0.54 Å⁻¹ apart, times the cell's volume. Where a second band is nearly level at the same wavevector, the mean includes the element with it too, which may be zero by symmetry. In the Born approximation the rate of scattering between them goes as its square. It isn't a mobility, and says nothing of scattering between other states. It's left out where the dopant mixes them strongly with further levels.", "known_error": "For 11 isovalent dopants in tetrahedral hosts and In₂O₃, HSE06's change of gap, with the lattice free, always had the measured sign, and a median error of 0.02 eV, or 18% (15 to 34% in the meta-GGAs). It missed our check on the differences between one host's dopants. In our tests on F in ZnO and Al in Si, a cutoff of 620 eV with finer grids moved the meta-GGAs' change of gap, Fermi level and mass by at most 1%. For Al in 54 atoms of Si, a finer k-mesh moved HSE06's by 3%, 1% and under 1%. The array's shape matters. For 147 dopants in two shapes of cell, scaled to one concentration, r²SCAN's change of gap differed by a median of 0.012 eV (28% of it), and for one in ten by over 0.04 eV, or more than its own size. ", "r²SCAN, a meta-GGA": {"k_mesh": "3×3×3, through Γ", "spin": "It was run without spin.", "outcome": "It gives no free carriers.", "undoped_gap_eV": 1.647, "gap_change_eV": -0.039, "conduction_edge": {"shift_eV": -0.036, "weight_kept_percent": 99, "on_the_dopant_percent": 2.0}, "valence_edge": {"shift_eV": 0.004, "weight_kept_percent": 99, "on_the_dopant_percent": 1.0, "split_between": [{"shift_eV": -0.008, "weight_percent": 80}, {"shift_eV": 0.051, "weight_percent": 19}]}, "gap_between_the_cell's_filled_and_empty_bands_at_the_k_points_run_eV": 1.557, "conduction_band_at_the_level_that_one_electron_for_each_dopant_would_reach": {"slope_over_the_undoped_band's": 0.99, "with_only_the_seven_nearest_put_down_to_the_array": 0.99, "with_the_array's_own_slowing": 0.98, "weight_kept_percent": 98, "on_the_dopant_percent": 2.8, "mostly_in_its_shell": "s", "on_the_replaced_atom_when_undoped_percent": 0.9}, "scattering_potential_for_electrons_eV_ang3": 93.0, "notes": ["The cell's own gap is narrower than that between these edges, since other states lie between them."]}, "TASK, a meta-GGA made for band gaps": {"k_mesh": "3×3×3, through Γ", "spin": "It was run without spin.", "outcome": "It gives no free carriers.", "undoped_gap_eV": 2.666, "gap_change_eV": -0.07, "conduction_edge": {"shift_eV": -0.066, "weight_kept_percent": 98, "on_the_dopant_percent": 4.1}, "valence_edge": {"shift_eV": 0.004, "weight_kept_percent": 99, "on_the_dopant_percent": 1.0, "split_between": [{"shift_eV": -0.008, "weight_percent": 81}, {"shift_eV": 0.054, "weight_percent": 19}]}, "gap_between_the_cell's_filled_and_empty_bands_at_the_k_points_run_eV": 2.544, "conduction_band_at_the_level_that_one_electron_for_each_dopant_would_reach": {"slope_over_the_undoped_band's": 0.95, "with_only_the_seven_nearest_put_down_to_the_array": 0.95, "with_the_array's_own_slowing": 0.91, "weight_kept_percent": 90, "on_the_dopant_percent": 7.9, "mostly_in_its_shell": "s", "on_the_replaced_atom_when_undoped_percent": 0.9}, "scattering_potential_for_electrons_eV_ang3": 190.0, "notes": ["The cell's own gap is narrower than that between these edges, since other states lie between them."]}, "LAK, a meta-GGA made for gaps and bonding": {"k_mesh": "3×3×3, through Γ", "spin": "It was run without spin.", "outcome": "It gives no free carriers.", "undoped_gap_eV": 1.917, "gap_change_eV": -0.043, "conduction_edge": {"shift_eV": -0.04, "weight_kept_percent": 99, "on_the_dopant_percent": 2.4}, "valence_edge": {"shift_eV": 0.004, "weight_kept_percent": 99, "on_the_dopant_percent": 0.9, "split_between": [{"shift_eV": -0.008, "weight_percent": 81}, {"shift_eV": 0.053, "weight_percent": 18}]}, "gap_between_the_cell's_filled_and_empty_bands_at_the_k_points_run_eV": 1.822, "conduction_band_at_the_level_that_one_electron_for_each_dopant_would_reach": {"slope_over_the_undoped_band's": 0.99, "with_only_the_seven_nearest_put_down_to_the_array": 0.99, "with_the_array's_own_slowing": 0.97, "weight_kept_percent": 97, "on_the_dopant_percent": 3.5, "mostly_in_its_shell": "s", "on_the_replaced_atom_when_undoped_percent": 0.9}, "scattering_potential_for_electrons_eV_ang3": 110.0, "notes": ["The cell's own gap is narrower than that between these edges, since other states lie between them."]}, "no_result": {"HSE06": "It wasn't run in this cell."}, "agreement": "The methods agree on the number of free carriers. At the undoped lattice the gap narrows in r²SCAN, TASK and LAK."}, "run_times": ["PBEsol relaxation of a doped cell in VASP, 12 runs (80 atoms): 260 to 904 s each on 8 vCPUs (AMD EPYC, Intel Xeon).", "r²SCAN relaxation of a doped cell in VASP, 6 runs (80 to 160 atoms): 1,145 to 13,504 s each on 32 vCPUs (AMD EPYC, Intel Xeon).", "r²SCAN bands of the doped cell in VASP (160 atoms): 11,399 s on 32 vCPUs (AMD EPYC).", "r²SCAN bands of the undoped cell in VASP (160 atoms): 5,321 s on 32 vCPUs (Intel Xeon).", "TASK bands of the doped cell in VASP (160 atoms): 13,134 s on 32 vCPUs (AMD EPYC).", "TASK bands of the undoped cell in VASP (160 atoms): 5,901 s on 32 vCPUs (AMD EPYC).", "LAK bands of the doped cell in VASP (160 atoms): 10,624 s on 32 vCPUs (AMD EPYC).", "LAK bands of the undoped cell in VASP (160 atoms): 6,269 s on 32 vCPUs (AMD EPYC).", "r²SCAN stress of the doped cell in VASP (160 atoms): 12,046 s on 32 vCPUs (Intel Xeon).", "r²SCAN stress of the undoped cell in VASP (160 atoms): 5,708 s on 32 vCPUs (Intel Xeon)."]}